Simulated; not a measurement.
{"formula": "AgBiVO5", "space_group": "P-1", "property": "refractive index and optical absorption", "method": {"name": "r²SCAN by independent particles, moved to HSE06's gap, without excitons, local fields, phonons or spin–orbit coupling", "program": "dft", "known_error": "We have no test on magnets, and in our tests on 54 other crystals with direct gaps over 1.2 eV, it missed the refractive index measured below the gap by 3% on average."}, "notes": ["The onsets share the error of HSE06's gap. We have no test on such magnets, and in our tests on 44 magnetic insulators of 3d metals HSE06 missed the measured gap by 0.7 eV on average.", "The remaining notes are on the crystal's structure and ground state.", "r²SCAN can choose the wrong magnetic order, or give one to a crystal that really has none."], "caution": "Some of these results are doubtful; see the notes after them.", "structure": {"cell": {"a": 5.496, "b": 6.958, "c": 7.067, "alpha": 103.74, "beta": 113.06, "gamma": 98.73}, "sites": [["Ag", "2i", 0.188, 0.1431, 0.2754], ["Bi", "2i", 0.4087, 0.7455, 0.9878], ["V", "2i", 0.1529, 0.674, 0.3701], ["O", "2i", 0.0741, 0.4194, 0.2075], ["O", "2i", 0.1386, 0.2872, 0.6375], ["O", "2i", 0.2393, 0.9847, 0.9055], ["O", "2i", 0.2858, 0.8436, 0.2625], ["O", "2i", 0.3917, 0.7112, 0.6324]], "relaxed_in": "r²SCAN", "starting_structure": "a calculated one from the Open Quantum Materials Database"}, "values": {"refractive_index_at_long_wavelengths": 2.51, "electronic_permittivity": 6.43, "refractive_index_at_589_nm": 3.62, "refractive_index_at_589_nm_by_polarisation": {"at 14° from a": 5.5, "at 47° from c": 2.96, "at 30° from b": 2.79}, "birefringence_at_long_wavelengths": 0.887, "birefringence_at_589_nm": 2.717, "abbe_number": null, "onset_of_direct_absorption_at_1_per_μm_eV": 1.93, "onset_above_band_gap_eV": 0.07, "onset_of_direct_absorption_at_10_per_μm_eV": 1.97, "direct_absorption_at_589_nm_per_μm": 48, "efficiency_of_an_ideal_solar_cell_0.5_μm_thick_by_direct_absorption_percent": 23.0}, "ground_state": {"method": "r²SCAN", "program": "dft", "energy_above_hull_meV_per_atom": 56, "magnetic_order": "antiferromagnetic"}, "notes_on_the_results": {"notes": ["Every transition is moved up by 1.20 eV, which makes the least direct gap 1.93 eV, as in HSE06. The band gap in HSE06 is 1.86 eV, and without phonons nothing is absorbed between the two.", "The transition across r²SCAN's least direct gap is forbidden or nearly so: its Kane energy 2|p|²/m is under 0.01 eV. No transition at that point up to 3.0 eV higher has a mean Kane energy of 1 eV. But absorption is strong just above that gap, so the transition across the least direct gap doesn't describe the edge.", "The polarisations' onsets lie close together: their spread, from where one reaches 1 per μm to where all do, is 0.07 eV.", "Up to 9 eV, the mean ε₂, smoothed by 0.1 eV, has peaks of 14 at 2.1 eV, 2.2 at 3.4 eV and 6.6 at 7.9 eV.", "Light of 589 nm lies above the direct gap, so the index there is the real part of a complex one, which we haven't tested and which can change fast with the wavelength. The mean index doesn't rise from 656 nm to 486, where it is 3.47 and 2.08, so it has no Abbe number.", "The mean indices, the absorption, its onsets and the efficiency are from n and k averaged over the three principal polarisations, whose permittivities are the eigenvalues of the complex tensor. The electronic permittivity is the mean of those eigenvalues in the static limit, and so needn't be the mean index squared. At 589 nm the three polarisations have indices of 2.30, 2.40 and 6.14, and coefficients 4πk/λ of 7.8, 14 and 124 per μm. The principal polarisations aren't all linear here, so their indices differ from those of linear ones, which give the birefringence. Where the polarisations differ much, a real film or powder can be far from their mean, depending on its grains' size and orientation.", "Sunlight (AM1.5G) offers 18.0 mA/cm² above the band gap of 1.86 eV, of which a film 500 nm thick on a mirror, with no reflection at its front, absorbs 16.0 by direct transitions. With only the radiative loss of a perfect absorber with that gap, a film's efficiency would be 23.0%. That is as uncertain as the absorption near the edge.", "At photon energies where a polarisation has a negative ε₁ and an ε₂ under 0.05, it reflects light and hardly absorbs it, so its k counts as zero in the absorption, the onsets and the efficiency.", "The shift exceeds the gap that it corrects, so the strength of the absorption near the edge is uncertain. Where that absorption is strong, the index is uncertain too, even at long wavelengths. In a magnet one shift for all transitions is crude, and those within an ion's own shell, which colour many such crystals, are missing. If p, d or f levels of Bi form a band edge, spin–orbit coupling mixes them, which can brighten a weak or forbidden transition, though not one that parity forbids.", "The remaining notes are on the crystal's structure and ground state.", "The ground state's band edges weren't searched for again with spin–orbit coupling, so its gap with that may be too wide.", "Without a U, the gap in r²SCAN of a compound with moments on an open d shell can be several times too narrow."]}, "run_times": {"this_property": ["HSE06 single point with band energies (32 atoms, 18 k-points, bands at 8 k-points, spin-polarised): 98 s on 16 vCPUs (AMD EPYC).", "r²SCAN single point with independent-particle optics (32 atoms, 120 k-points, 272 bands, k·p interpolation between the k-points, spin-polarised): 3.7 min on 16 vCPUs (AMD EPYC).", "r²SCAN single point with independent-particle optics (32 atoms, 120 k-points, 1 k-point for the optics, 62 empty bands, spin-polarised): 2.9 min on 16 vCPUs (AMD EPYC).", "Together these used 2.2 vCPU-hours."]}}